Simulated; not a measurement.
{"formula": "La4IrS3", "space_group": "I4/mmm", "property": "Mössbauer parameters", "of": {"nucleus": "193Ir"}, "method": {"name": "r²SCAN+rVV10", "program": "dft", "known_error": "These runs use's own PAW data, which differ from the ground state's."}, "notes": ["Spin–orbit coupling is left out, which can move the gradients at and beside Ir. In our tests it moved some heavy elements' by next to nothing, and Bi's in Bi₂Se₃ by over half."], "values": {"sites": {"Ir": {"isomer_shift_mm_per_s": 3.61, "quadrupole_splitting_mm_per_s": 7.06, "Vzz_1e21_V_per_m2": 45.8, "asymmetry": 0, "Vzz_axis": "along c (towards a neighbouring La)"}}}, "structure": {"cell": {"a": 5.967, "c": 11.682}, "sites": [["La", "4c", 0, 0.5, 0], ["La", "4e", 0, 0, 0.2385], ["Ir", "2a", 0, 0, 0], ["S", "2b", 0, 0, 0.5], ["S", "4d", 0, 0.5, 0.25]], "relaxed_in": "r²SCAN+rVV10", "starting_structure": "a guess, made by putting other elements into another crystal's structure, and relaxing or resizing it with learned potentials"}, "ground_state": {"method": "r²SCAN+rVV10", "program": "dft", "energy_above_hull_meV_per_atom": 42, "magnetic_order": "none"}, "notes_on_the_results": {"notes": ["The parameters are for atoms at rest. Velocities are for the γ ray of 73 keV. The splitting has the sign of eQVzz, for the ground level's tabulated quadrupole moment Q of +751 mb (Stone, IAEA, INDC(NDS)-0833, 2021).", "By Löwdin's projections in the DFT code, Ir's d orbitals hold 8.07 electrons, and dxy + dx²−y² − (dxz + dyz)/2 − dz² is +0.08, with z along the axis of Vzz. These counts move charge from anions to cations, so they compare only between sites with like neighbours, and to about 0.03 electron. A positive imbalance makes Vzz more positive, but uneven p orbitals, which aren't counted, often outweigh it.", "The isomer shift is against Ir metal, from the density at the nucleus by a straight line that is fitted to the measured shifts of 7 sites. So few sites make the known error itself unsure, and five of them are complex ions, which we calculated in salts of our own choice."]}, "run_times": {"this_property": ["r²SCAN+rVV10 single point with electric field gradients (8 atoms, 2,025 k-points): 34 s on 4 vCPUs (Intel Xeon).", "r²SCAN+rVV10 single point with electric field gradients on a coarser k-mesh as a check (8 atoms, 972 k-points): 36 s on 4 vCPUs (Intel Xeon).", "r²SCAN+rVV10 single point (8 atoms, 432 k-points): 23 s on 4 vCPUs (AMD EPYC).", "Together these used 6.2 vCPU-minutes."]}}